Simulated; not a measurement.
{"material": "amorphous Si₇₆B₂₄ oxynitride with 30% N", "nominal_atomic_percent": {"B": 9.11, "N": 18.61, "O": 43.43, "Si": 28.84}, "how_its_cells_were_made": "The learned potential PET-MAD-S 1.6 cooled 6 melts of about 101 atoms (starting temperature 4300 to 4500 K) at 120 K/ps, with its pressure corrected to DFT's, to 45% of their starting temperature, and then to 300 K in a few ps. VASP, in r²SCAN+rVV10 without spin, then relaxed each glass's atoms and volume at 0 K. Springs kept the hot anions from pairing. So fast a quench leaves more disorder than a real glass has, and the composition may really crystallise or unmix.", "caution": "Some of these results are doubtful; see the notes after them.", "cell": "Number 4 of 6. One cell's values scatter about the glass's.", "atoms_in_the_cell": {"B": 9, "N": 19, "O": 43, "Si": 29}, "structure": {"method": "A learned potential's quench, last relaxed in r²SCAN+rVV10 by our DFT code.", "cubic_cell_side_angstrom": 10.778, "positions_angstrom": {"B": [[2.77, 7.41, 3.94], [1.71, 3.12, 5.29], [9.08, 5.71, 4.54], [7.43, 6.34, 6.38], [2.39, 5.03, 4.29], [5.53, 4.18, 4.66], [0.67, 0.26, 8.39], [5.83, 5.9, 3.05], [7.14, 2.59, 9.72]], "N": [[2.41, 2.73, 1.46], [2.33, 8.71, 4.04], [4.35, 0.2, 4.47], [3.06, 6.17, 3.85], [3.48, 2.81, 7.8], [1.59, 7.38, 9.95], [0.39, 2.67, 5.63], [4.16, 1.35, 10.09], [5.24, 3.78, 5.83], [1.19, 10.74, 4.62], [7.99, 7.82, 1.89], [2.49, 4.32, 5.57], [0.79, 9.56, 8.3], [4.67, 8.0, 8.38], [0.09, 2.09, 2.97], [5.86, 6.46, 1.73], [3.98, 0.34, 1.6], [10.32, 5.41, 9.68], [8.35, 6.42, 5.5]], "O": [[8.58, 2.5, 6.42], [9.54, 0.83, 1.0], [10.29, 3.41, 0.71], [8.13, 2.72, 2.1], [6.77, 7.31, 10.13], [5.34, 9.52, 10.59], [9.65, 6.28, 3.44], [1.56, 2.71, 9.87], [6.43, 0.83, 2.6], [9.23, 8.32, 7.8], [1.53, 5.12, 0.58], [6.15, 2.69, 8.78], [2.79, 9.83, 10.07], [8.28, 3.37, 9.63], [8.78, 9.91, 9.91], [6.86, 9.34, 8.46], [0.42, 9.67, 0.25], [7.03, 1.71, 10.77], [4.09, 5.25, 7.8], [0.52, 6.75, 7.47], [10.43, 6.97, 1.14], [5.65, 9.41, 6.15], [9.31, 4.34, 4.64], [10.38, 8.78, 3.14], [5.8, 4.57, 3.44], [4.23, 7.25, 6.12], [8.15, 5.31, 0.55], [1.48, 4.43, 3.38], [3.11, 9.71, 6.43], [1.4, 1.21, 7.73], [5.58, 9.21, 2.78], [0.07, 8.55, 5.73], [6.51, 6.27, 7.3], [2.33, 2.26, 4.31], [6.09, 6.9, 3.99], [10.63, 0.81, 9.36], [5.06, 0.79, 7.36], [8.63, 0.05, 7.32], [6.87, 0.8, 5.4], [9.43, 0.65, 4.83], [1.27, 4.18, 7.92], [5.25, 2.81, 1.46], [9.72, 4.62, 7.2]], "Si": [[5.89, 8.51, 9.45], [4.06, 10.51, 10.74], [4.34, 8.72, 6.81], [9.7, 3.57, 6.0], [4.72, 1.89, 8.52], [0.03, 8.31, 7.34], [8.36, 0.96, 6.01], [9.18, 4.43, 10.44], [1.86, 2.7, 8.28], [0.13, 1.3, 4.54], [0.63, 6.38, 10.75], [0.64, 9.12, 4.33], [6.72, 2.04, 1.56], [8.42, 9.6, 8.36], [1.64, 2.87, 2.97], [3.81, 4.08, 6.68], [2.83, 10.19, 4.86], [3.92, 1.97, 0.95], [4.89, 6.57, 7.46], [9.62, 7.51, 2.41], [9.66, 2.21, 1.8], [6.44, 7.87, 2.69], [1.34, 3.56, 0.39], [5.06, 10.74, 2.88], [7.24, 6.65, 0.76], [5.45, 0.22, 5.87], [0.11, 5.31, 8.06], [1.42, 8.98, 9.87], [10.04, 10.67, 10.57]]}}, "density": {"method": "The volume that VASP's r²SCAN+rVV10 gave after the learned potential's quench.", "known_error": "It was 4% from the measured density (root mean square) in 45 oxide glasses and dense films.", "g_per_cm3": 2.47}, "thermal_conductivity": {"method": "Calculated by the harmonic theory of Allen and Feldman, in r²SCAN+rVV10 without spin, by our plane-wave PAW DFT code. That relaxed the cell's atoms again at its volume, to 0.003 eV/Å, and found its force constants by perturbation theory, at 500 eV and Γ. They were interpolated to 4×4×4 wavevectors, with the long-ranged forces of the Born charges. A mode's diffusivity sums its couplings to the others by the heat flux, and we gave that sum's delta function a Gaussian's standard deviation of 1.7 meV, which is four spacings of the lower half of the modes. The modes have Bose–Einstein statistics, and the structure is frozen at every temperature. Anharmonicity, the long free paths of sound waves, any electrons' heat and a film's interfaces are left out.", "known_error": "It usually reads low, and it failed its check on films. For about 55 bulk oxide glasses at room temperature, it gave a median 0.8 of the measured value, and 0.65 to 1.1 for eight in ten. About a quarter of those were measured as diffusivities, which we multiplied by our own heat capacities. For 19 oxide and nitride films the median was 0.8 too, but that range was 0.5 to 1.6, and it predicted the changes between one laboratory's films no better than assuming none. In–Zn and In–Ga–Zn oxides read 0.45 to 0.75, and no oxide of Hf or Zr could be checked. Other temperatures are nearly unchecked, and the cold values can be much lower still, as Si₃N₄'s was at 100 K.", "at_300_k_w_per_m_k": 0.933, "along_x_y_and_z_at_300_k_w_per_m_k": [0.921, 0.999, 0.88], "by_temperature_w_per_m_k": {"100 K": 0.414, "150 K": 0.603, "200 K": 0.744, "250 K": 0.851, "300 K": 0.933, "400 K": 1.05, "500 K": 1.12, "600 K": 1.17}}, "dielectric_response": {"method": "Perturbation theory in r²SCAN+rVV10 by our DFT code, on a shifted 2×2×2 mesh, with the ions' part from the harmonic modes at Γ. One soft mode can dominate that part in a cell.", "known_error": "These weren't themselves checked against measurements. In 356 oxide cells both constants were a median 2% above those of a method in VASP, whose static constant erred by about 25% against measured oxides. That one was 1.6 to 1.8 times too high for five of nine films with much La or Zr, and only 0.4 to 0.6 of the four highest measured constants, those of Nb₂O₅, SrTa₂O₆, LaLuO₃ and a bismuth borate.", "electronic_dielectric_constant": 2.71, "static_dielectric_constant": 4.97, "mean_born_charges_e": {"B": 2.0, "N": -2.01, "O": -1.72, "Si": 3.25}}, "notes_on_the_results": {"caution": ["In this cell, as last relaxed in r²SCAN+rVV10 by our DFT code, boron has only two neighbours within 2 Å at 3 of 9 sites. The learned potential's fast quench often leaves such atoms, which a real glass needn't have. In r²SCAN+rVV10, cells with them typically have a harmonic mode at 1,800 to 2,100 cm⁻¹, which cells without them lack."]}, "run_times": ["r²SCAN+rVV10 relaxation, perturbation theory with a field and Allen–Feldman sums in our DFT code (100 atoms): 538 s on 16 vCPUs (AMD EPYC)."]}